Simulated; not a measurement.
{"formula": "BaPdPtO6", "space_group": "P312", "property": "lattice thermal conductivity", "of": {"temperature_K": 600}, "method": {"name": "the phonons' Boltzmann equation with three-phonon, four-phonon and isotope scattering but none by spins, and wave-like tunnelling between branches, on forces from r²SCAN", "program": "The DFT code, phono3py 4.13 and FourPhonon 1.3, with our own scripts for the force constants", "known_error": "In our test of r²SCAN near 300 K on 44 crystals that are bonded in three dimensions, it lay typically 13% above single crystals' measured values and 50% above polycrystals', and one in ten was off by a factor of 2. None of those was a metal or a magnet, or held hydrogen."}, "notes": ["Pd and Pt are ordered here on sites with like surroundings, over which a real sample may mix them at random. The conductivity is the ordered model's. Scattering by disorder is left out, so the disordered alloy's may be several times lower, above all where it mixes unlike masses.", "The conductivity is a mean over directions, for the perfect lattice as it is at 0 K, whether or not that survives to this temperature.", "The force constants were fitted to the forces in 78 randomly displaced supercells, without the long-range forces of Born charges, for which the crystal's gap in r²SCAN is too narrow.", "The forces are those of the antiferromagnetic state that was calculated, at 0 K. Heat that the spins carry is left out, and so is their scattering of phonons. That scattering would lower the lattice's part, above all where the spins are disordered. In our test at 300 K, MnF₂, MnO and MnTe, and NiO and Fe₂O₃ with a U, came out at 0.7 to 1.4 times their measured conductivities, but Cr₂O₃ at 3.4 times.", "The strongest bonds set the cubic forces' share, which says little of a loosely held atom.", "The carriers' medians are weighted by the heat that each mode carries, and that of the free path needn't be the product of the other two. These medians follow whichever modes still carry the heat, so more scattering can raise them.", "The carriers' speed along a direction is only its part that way, and the figures that name no direction are of the mean.", "Branches are counted from the lowest at each wavevector.", "The phonons' mesh has 1,089 wavevectors, and a listed mode's share of the heat is that of all its equivalent wavevectors together. The modes nearest Γ also stand for the longer waves that the mesh misses, so their shares, and those of the lowest frequencies, depend on the mesh.", "Tunnelling between branches is in the conductivity, and is left out of the shares of the heat and of the medians.", "The heat capacity and the diffusivity too are the vibrations' alone.", "Wavevectors q are in the reciprocal axes of the conventional cell.", "The values leave out spin–orbit coupling.", "The remaining notes are on the crystal's structure and ground state.", "With spin–orbit coupling a gap in r²SCAN is usually too narrow, so it needn't be nearer the real one than the gap without.", "The magnetic orders were compared without spin–orbit coupling, which is strong on Pt, and can change which is lowest.", "r²SCAN can choose the wrong magnetic order, or give one to a crystal that really has none."], "caution": "Some of these results are doubtful; see the notes after them.", "structure": {"cell": {"a": 5.233, "c": 5.756}, "sites": [["Ba", "1a", 0, 0, 0], ["Pd", "1d", "1/3", "2/3", 0.5], ["Pt", "1f", "2/3", "1/3", 0.5], ["O", "6l", 0.3798, 0.0034, 0.6896]], "relaxed_in": "r²SCAN", "starting_structure": "a calculated one from the Alexandria database"}, "values": {"conductivity_W_per_m_K": 2.9, "conductivity_by_axis_W_per_m_K": {"a": 3.5, "b": 3.5, "c": 1.5}, "isotopically_pure_conductivity_W_per_m_K": 2.9, "conductivity_in_100_nm_grains_W_per_m_K": 2.5, "conductivity_by_axis_within_one_100_nm_grain_W_per_m_K": {"a": 3.1, "b": 3.1, "c": 1.2}, "frequency_below_which_heat_is_carried_in_100_nm_grains_cm-1": {"50%": 70, "90%": 251}, "percent_of_heat_by_the_lowest_three_branches_in_100_nm_grains": 55, "lattice_thermal_diffusivity_mm2_per_s": 1.1, "isochoric_heat_capacity_MJ_per_m3_K": 2.53, "heat_carriers": {"median_free_path_nm": 7.5, "median_speed_km_per_s": 2.3, "median_lifetime_ps": 3.7, "percent_of_heat_capacity_that_carries_half_the_heat": 4.2}, "heat_carriers_along_the_best_direction": {"median_speed_km_per_s": 1.8, "median_lifetime_ps": 3.3, "percent_of_heat_capacity_that_carries_half_the_heat": 2.7}, "heat_carriers_along_the_worst_direction": {"median_speed_km_per_s": 1.5, "median_lifetime_ps": 6.8, "percent_of_heat_capacity_that_carries_half_the_heat": 0.56}, "frequency_below_which_heat_is_carried_cm-1": {"50%": 64, "90%": 235}, "percent_of_heat_by_frequency_cm-1": {"0 to 50": 35, "50 to 100": 29, "100 to 150": 12, "150 to 200": 9, "200 to 250": 6, "250 to 300": 3, "300 to 350": 3, "over 350": 3}, "percent_of_heat_by_branch": {"1": 18, "2": 22, "3": 21, "4": 3, "5": 1, "6": 8, "7 to 27": 27}, "modes_that_carry_the_most_heat": [{"branch": 3, "at": "q = (1/11, 0, 0)", "equivalent_wavevectors": 6, "frequency_cm-1": 34, "speed_km_per_s": 4.9, "lifetime_ps": 21, "percent_of_heat": 5.8}, {"branch": 3, "at": "q = (1/11, 0, 1/9)", "equivalent_wavevectors": 12, "frequency_cm-1": 42, "speed_km_per_s": 4.4, "lifetime_ps": 8.6, "percent_of_heat": 3.3}, {"branch": 2, "at": "q = (1/11, 0, 1/9)", "equivalent_wavevectors": 12, "frequency_cm-1": 22, "speed_km_per_s": 2.4, "lifetime_ps": 22, "percent_of_heat": 2.4}, {"branch": 3, "at": "q = (0, 0, 1/9)", "equivalent_wavevectors": 2, "frequency_cm-1": 26, "speed_km_per_s": 3.9, "lifetime_ps": 34, "percent_of_heat": 2.1}, {"branch": 2, "at": "q = (1/11, 1/11, 0)", "equivalent_wavevectors": 6, "frequency_cm-1": 28, "speed_km_per_s": 2.6, "lifetime_ps": 21, "percent_of_heat": 1.2}, {"branch": 1, "at": "q = (1/11, 0, 1/9)", "equivalent_wavevectors": 12, "frequency_cm-1": 20, "speed_km_per_s": 2.5, "lifetime_ps": 9.1, "percent_of_heat": 1.1}, {"branch": 3, "at": "q = (2/11, 0, 1/9)", "equivalent_wavevectors": 12, "frequency_cm-1": 66, "speed_km_per_s": 3.4, "lifetime_ps": 5.0, "percent_of_heat": 0.9}, {"branch": 3, "at": "q = (1/11, 0, 2/9)", "equivalent_wavevectors": 12, "frequency_cm-1": 55, "speed_km_per_s": 3.1, "lifetime_ps": 5.5, "percent_of_heat": 0.8}], "heat_capacity_weighted_anharmonic_linewidth_percent_of_frequency": 2.5, "cubic_forces_at_classical_thermal_displacements_percent_of_harmonic": 21, "four_phonon_percent_of_heat_carrying_phonons_scattering": 14, "tunnelling_percent_of_conductivity": 7}, "ground_state": {"method": "r²SCAN", "program": "dft", "energy_above_hull_meV_per_atom": 85, "magnetic_order": "antiferromagnetic"}, "notes_on_the_results": {"notes": ["The conductivity would be 18% higher without four-phonon scattering, and 1% lower in the relaxation-time approximation.", "Our own correction for the longest sound waves, which phono3py's mesh samples poorly, gives 7% of the conductivity.", "The grains' walls are taken to scatter every phonon. The conductivity in grains includes 0.21 W/(m K) of tunnelling, which was calculated again with the walls' scattering added to the modes' widths. The values by axis within one grain include tunnelling.", "Tunnelling isn't calculated again for the mean values without four-phonon scattering and with one isotope of each element, but is held at 0.21 W/(m K).", "By the fitted force constants, the lowest optical mode at Γ is 87 cm⁻¹, moving the atoms mostly perpendicular to c, with 74% of its kinetic energy on Ba and 13% on Pt; and the lowest mode of the waves that double the cell, at L, is 33 cm⁻¹, moving the atoms mostly perpendicular to c, with 36% of its kinetic energy on Ba, 29% on Pt, 21% on O and 15% on Pd. Under 40 cm⁻¹ the fit can be off by tens of cm⁻¹, and can hide a weak instability. A mode can be low because its atoms are heavy, so these shares needn't show which atom is held most loosely.", "A separate calculation of its harmonic spectrum, by frozen waves, found no imaginary mode at its own wavevectors.", "The remaining notes are on the crystal's structure and ground state.", "Without a U, the gap in r²SCAN of a compound with moments on an open d shell can be several times too narrow."]}, "run_times": {"this_property": ["Drawing of randomly displaced supercells: 3 s on 4 vCPUs (AMD EPYC).", "r²SCAN single point, 82 runs (spin-polarised): from 32 s (54 atoms, 20 k-points) to 3.3 min (90 atoms, 30 k-points) on 16 vCPUs (AMD EPYC), summing to 2.0 h.", "phono3py and FourPhonon, phonon Boltzmann transport with three-phonon scattering and randomly sampled four-phonon processes, after a fit of force constants to given forces (9 atoms, 1,089 three-phonon q-points): 3.7 min on 16 vCPUs (Intel Xeon).", "Together these used 32 vCPU-hours."]}}